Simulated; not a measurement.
{"formula": "AgZrF5", "space_group": "Immm", "property": "Seebeck coefficient against doping and temperature", "of": {"carriers": "holes"}, "method": {"name": "Boltzmann equation at a constant relaxation time, on HSE06's bands with spin–orbit coupling, as our own script fitted them to its levels and r²SCAN's", "program": "The DFT code and BoltzTraP2 26.3.1", "known_error": "In our only tests with gaps over 1 eV in r²SCAN, on three oxides and TiCoSb, whose gaps reach 2.2 eV, it fell short of all 14 measured coefficients, typically by a third."}, "notes": ["BoltzTraP2 interpolated the bands from 180 k-points that symmetry leaves distinct, and misses further points near the edges by about 2 meV.", "Each mass is that of one parabolic band with as many holes and the same conductivity or Seebeck coefficient.", "While one sign of carrier conducts, the coefficient depends on how the relaxation time changes with energy, and not on its length. The second set of values has scattering in proportion to the density of states, which in doped crystals missed measurements by more, nearly always falling short, and sometimes had the wrong sign.", "Doping only moves the Fermi level in the static crystal's bands, which is crude at 10²¹ per cm³. Phonon drag and polarons are left out, and whether the crystal can be so doped or so heated isn't calculated.", "The remaining notes are on the crystal's structure and ground state.", "r²SCAN puts Cu's and Ag's filled d levels too high, so such a compound's gap is typically 1 to 2 eV too narrow, and can close."], "caution": "Some of these results are doubtful; see the notes after them.", "values": {"net_doping_per_cm3": [1e+18, 1e+19, 1e+20, 1e+21], "seebeck_coefficient_microvolt_per_K": {"300 K": [749, 550, 353, 164], "600 K": [805, 606, 408, 208], "900 K": [822, 624, 425, 224]}, "seebeck_coefficient_with_scattering_by_density_of_states_microvolt_per_K": {"300 K": [695, 497, 302, 127], "600 K": [776, 578, 380, 186], "900 K": [808, 609, 411, 212]}, "seebeck_coefficient_by_axis_microvolt_per_K": {"a": {"300 K": [722, 524, 326, 133], "600 K": [778, 580, 382, 183], "900 K": [820, 621, 423, 226]}, "b": {"300 K": [717, 519, 326, 178], "600 K": [826, 628, 430, 238], "900 K": [854, 656, 458, 259]}, "c": {"300 K": [753, 555, 358, 168], "600 K": [807, 608, 410, 210], "900 K": [822, 623, 424, 223]}}, "conductivity_over_relaxation_time_1e18_per_ohm_m_s": {"300 K": [0.0094, 0.094, 0.93, 8.7], "600 K": [0.0073, 0.073, 0.72, 6.8], "900 K": [0.0056, 0.056, 0.56, 5.3]}, "conductivity_over_relaxation_time_by_axis_1e18_per_ohm_m_s": {"a": {"300 K": [0.0032, 0.032, 0.31, 2.7], "600 K": [0.002, 0.02, 0.19, 1.7], "900 K": [0.0014, 0.014, 0.14, 1.3]}, "b": {"300 K": [0.00067, 0.0067, 0.064, 0.5], "600 K": [0.00052, 0.0052, 0.051, 0.5], "900 K": [0.00046, 0.0046, 0.045, 0.44]}, "c": {"300 K": [0.024, 0.24, 2.4, 23], "600 K": [0.019, 0.19, 1.9, 18], "900 K": [0.015, 0.15, 1.5, 14]}}, "fermi_level_below_the_valence_band_top_eV": {"300 K": [-0.16, -0.1, -0.04, 0.03], "600 K": [-0.38, -0.26, -0.14, -0.01], "900 K": [-0.62, -0.44, -0.26, -0.07]}, "conductivity_mass_in_electron_masses": {"300 K": [3.0, 3.0, 3.0, 3.2], "600 K": [3.9, 3.9, 3.9, 4.1], "900 K": [5.0, 5.0, 5.1, 5.3]}, "seebeck_mass_in_electron_masses": {"300 K": [7.2, 7.2, 7.2, 7.0], "600 K": [5.6, 5.6, 5.5, 5.2], "900 K": [4.3, 4.3, 4.2, 3.9]}, "highest_power_factor_over_relaxation_time_1e10_W_per_m_K2_s": {"300 K": 24, "600 K": 30, "900 K": 26}, "doping_at_that_power_factor_per_cm3": {"300 K": 1e+21, "600 K": 1e+21, "900 K": 1e+21}, "seebeck_coefficient_at_that_power_factor_microvolt_per_K": {"300 K": 167, "600 K": 208, "900 K": 224}, "gap_of_these_bands_eV": 4.89}, "structure": {"cell": {"a": 4.164, "b": 6.968, "c": 8.608}, "sites": [["Ag", "2a", 0, 0, 0], ["Zr", "2c", 0.5, 0.5, 0], ["F", "2d", 0.5, 0, 0.5], ["F", "4h", 0, 0.2859, 0.5], ["F", "4i", 0, 0, 0.2701]], "relaxed_in": "r²SCAN", "starting_structure": "a calculated one from the Alexandria database"}, "ground_state": {"method": "r²SCAN", "program": "dft", "energy_above_hull_meV_per_atom": 90, "magnetic_order": "none"}, "notes_on_the_results": {"notes": ["The bands are r²SCAN's, corrected by a fit to HSE06's own levels at 59 k-points. Near the edges the fit misses a point that is left out of it by about 1 meV, on average.", "The bands have a gap of 4.89 eV, against a gap of 3.38 eV in r²SCAN with spin–orbit coupling.", "Within 0.3 eV of their top, the valence bands have maxima at the zone-boundary point k = (0.5, 0, 0.5) (2 valleys). Here k is in the reciprocal axes of the conventional cell. Valleys with a barrier of under 15 meV between them count as one.", "The values without an axis are for grains of all orientations side by side. It can conduct under 5% as well along b as it does at best, so the coefficient there is of little use.", "The highest power factor is sought among the dopings of 10¹⁷ to 10²¹ per cm³ that give the coefficient the carriers' own sign, and leave the Fermi level within 0.5 eV of the gap. At 600 and 900 K it is still rising at one of those limits.", "The remaining notes are on the crystal's structure and ground state.", "The crystal's relaxation began in space group C2/c with 14 atoms in the primitive cell, and ended within 0.03 Å of the higher symmetry of space group Immm."]}, "run_times": {"this_property": ["r²SCAN+SOC single point with band energies, 2 runs (7 atoms, 80 k-points): 9 s (bands at 71 k-points) and 14 s (bands at 145 k-points) on 16 vCPUs (AMD EPYC).", "r²SCAN+SOC single point with band energies, 2 runs (7 atoms, 80 k-points): 10 s (bands at 12 k-points) and 13 s (bands at 4 k-points) on 4 vCPUs.", "Gaussian-process model of a hybrid's correction to the bands, 3 runs: 1 to 2 s each on 4 vCPUs (AMD EPYC), summing to 4 s.", "HSE06+SOC single point with band energies, 2 runs (7 atoms, 45 k-points, light settings): 39 s (bands at 27 k-points) and 40 s (bands at 20 k-points) on 16 vCPUs (AMD EPYC).", "BoltzTraP2, band interpolation and Boltzmann transport (7 atoms, 7 bands, 180 irreducible k-points): 6 s on 4 vCPUs (AMD EPYC).", "BoltzTraP2, band interpolation and search for valleys (7 atoms, 7 bands, 180 irreducible k-points): 3 s on 4 vCPUs (AMD EPYC).", "Together these used 30 vCPU-minutes."]}}